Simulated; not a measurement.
{"formula": "LiMg(NH3)2(BH4)3", "space_group": "P6_3/m", "property": "surface energy and band edges", "of": {"face": "(1 0 -1 2)", "termination": "half a plane of H, with H (out of MgH) at 0.27 Å, H at 0.45 Å, N at 0.70 Å, H at 0.81 Å, H (out of NH3) at 1.04 Å, 2 H (out of H4B) at 1.28 Å, H2B (out of H4B) at 1.56 Å, NH2 (out of NH3) at 1.83 Å, H2B at 2.21 Å, B at 2.44 Å, Mg (out of MgH) at 2.53 Å, H at 2.61 Å, half a plane of H at 2.82 Å and Li2H6 at 3.09 Å beneath it as cut"}, "method": {"name": "r²SCAN on a slab", "program": "dft"}, "notes": ["The cut isn't flat, but goes round some atoms.", "The cut breaks 4.9 Li–H (1.98 Å) bonds per nm², for the two new faces together.", "The slab is bare and stoichiometric. A learned potential (PET-OMat) chose its cut and starting positions, from which r²SCAN relaxed it, with its middle held.", "The remaining notes are on the crystal's structure and ground state.", "The gap in r²SCAN is typically 20 to 30% too narrow, by our tests."], "caution": "Some of these results are doubtful; see the notes after them.", "structure": {"cell": {"a": 7.778, "c": 7.845}, "sites": [["Li", "2b", 0, 0, 0], ["Mg", "2c", "1/3", "2/3", 0.25], ["B", "6h", 0.0567, 0.3061, 0.25], ["N", "4f", "1/3", "2/3", 0.5205], ["H", "6h", 0.0313, 0.4496, 0.25], ["H", "6h", 0.1247, 0.7674, 0.25], ["H", "12i", 0.0221, 0.7881, 0.6216], ["H", "12i", 0.227, 0.6921, 0.5698]], "relaxed_in": "r²SCAN", "starting_structure": "a calculated one from the Open Quantum Materials Database", "slab": {"atoms": 300, "thickness_A": 20.3, "surface_cell": {"a": 7.78, "b": 15.59, "gamma": 90.0}}}, "values": {"surface_energy_J_per_m2": null, "ionisation_energy_eV": null, "electron_affinity_eV": null}, "ground_state": {"method": "r²SCAN", "program": "dft", "energy_above_hull_meV_per_atom": 0, "magnetic_order": "none"}, "notes_on_the_results": {"notes": ["More than 3.5 Å below the face, neighbouring atoms move 0.5 Å against each other as the slab relaxes, so it may no longer be a piece of this crystal. So its figures are unreliable, and none is given as a value.", "The remaining notes are on the crystal's structure and ground state.", "The crystal's relaxation began in space group P6_3 with 50 atoms in the primitive cell, and ended within 0.03 Å of the higher symmetry of space group P6_3/m."], "on_the_method": {"known_error": "None applies, since it gives no value."}}, "run_times": {"this_property": ["The learned potential PET-OMat, first guess at the structure, which DFT may not use (50 atoms): 19 s on 4 vCPUs (AMD EPYC).", "The learned potential PET-OMat, screening and relaxations of candidate slabs, 7 runs: from 7 s (at most 128 atoms) to 19 min (at most 200 atoms, 5 faces) on 16 vCPUs (AMD EPYC), summing to 53 min.", "r²SCAN relaxation in a fixed cell, 4 runs (cell with vacuum): from 45 s (100 atoms, 9 k-points, 8 steps) to 3.4 min (300 atoms, 6 k-points, 10 steps) on 16 vCPUs (AMD EPYC), summing to 8.1 min.", "r²SCAN single point, 20 runs: from 9 s (50 atoms, 28 k-points) to 4.9 min (250 atoms, 25 k-points, cell with vacuum) on 16 vCPUs (AMD EPYC), summing to 21 min.", "r²SCAN single point, 4 runs (50 atoms): from 14 s (36 k-points) to 37 s (48 k-points) on 4 vCPUs (AMD EPYC), summing to 1.7 min.", "r²SCAN single point with band energies, 2 runs (cell with vacuum): 42 s (150 atoms, 9 k-points, bands at 16 k-points) and 3.4 min (300 atoms, 6 k-points, bands at 17 k-points) on 16 vCPUs (AMD EPYC).", "r²SCAN single point with band energies (50 atoms, 3×3×3 k-mesh, bands at 1 k-point): 11 s on 4 vCPUs (AMD EPYC).", "HSE06 single point, 2 runs: 21 s (50 atoms, 3×3×3 k-mesh) and 45 s (100 atoms, 4 k-points, cell with vacuum) on 16 vCPUs (AMD EPYC).", "Together these used 23 vCPU-hours.", "These runs were for 8 cuts of its faces together."]}}